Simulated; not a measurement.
{"formula": "CoBPO4(OH)2", "space_group": "P3_121", "property": "band gap and magnetic moments under pressure", "method": {"name": "r²SCAN+U (U = 2.3 eV on Co), from cells of slightly less and more volume with the shape and atoms relaxed, at 0 K", "program": "dft", "known_error": "In our tests of r²SCAN on nine mostly stiff crystals without moments, the gap's dE/d ln V was on average 1.0 eV from the measured one and its dE/dP 7 meV per GPa, though a soft crystal's error per GPa can be many times that, and those tests say nothing of a magnet's slopes."}, "notes": ["The remaining notes are on the crystal's structure and ground state.", "In our tests on oxides, the gap in r²SCAN with a U missed measured ones by 0.5 eV on average, and was about as often too wide as too narrow.", "r²SCAN+U can choose the wrong magnetic order, or give one to a crystal that really has none."], "caution": "Some of these results are doubtful; see the notes after them.", "structure": {"cell": {"a": 7.467, "c": 12.713}, "sites": [["Co", "3a", 0.1346, 0, "1/3"], ["Co", "3b", 0.2387, 0, "5/6"], ["H", "6c", 0.1074, 0.6437, 0.333], ["H", "6c", 0.2699, 0.5669, 0.0776], ["B", "6c", 0.2586, 0.5675, 0.5421], ["P", "6c", 0.0691, 0.3202, 0.9046], ["O", "6c", 0.0247, 0.2158, 0.3302], ["O", "6c", 0.0765, 0.4732, 0.4716], ["O", "6c", 0.0901, 0.8823, 0.4865], ["O", "6c", 0.1682, 0.7554, 0.2826], ["O", "6c", 0.2142, 0.5513, 0.1483], ["O", "6c", 0.2467, 0.7295, 0.607]], "relaxed_in": "r²SCAN+U (U = 2.3 eV on Co)", "starting_structure": "a calculated one from the Materials Project"}, "values": {"gap_slope_with_pressure_meV_per_GPa": null, "gap_slope_with_log_volume_eV": null, "least_direct_gap_slope_with_log_volume_eV": null, "log_moment_slope_with_log_volume": -0.01, "hydrostatic_bulk_modulus_GPa": 101}, "ground_state": {"method": "r²SCAN+U", "program": "dft", "energy_above_hull_meV_per_atom": 0, "band_gap_eV": 3.97, "magnetic_order": "ferromagnetic", "kind_of_order_is_decided_in_this_method": false}, "notes_on_the_results": {"notes": ["With 2% less and more volume (steps of 0.02 in ln V), and the shape and atoms relaxed, in the same magnetic order, the pressure changes by +2.12 and −1.93 GPa, which is a bulk modulus of 101 GPa. Each 1% of volume changes a by 0.38% and c by 0.25%.", "The r²SCAN+U gap changes by −19 meV when squeezed and by +6 meV when stretched. Those make no single slope. The squeezed side alone gives a dE/d ln V of 0.97 eV and the stretched side 0.32, and neither counts as a result.", "The least direct gap changes by −19 meV when squeezed and by +7 meV when stretched. Those make no single slope. The squeezed side alone gives a dE/d ln V of 0.97 eV and the stretched side 0.33, and neither counts as a result.", "The integral of the spin density's size, which is 0.28 μB per atom, changes by +0.01% when squeezed and by −0.02% when stretched, so d ln m/d ln V is −0.01. The net moment doesn't change.", "The remaining notes are on the crystal's structure and ground state.", "The magnetic order is undecided, since the lowest states are too close to rank with confidence."]}, "run_times": {"this_property": ["r²SCAN+U relaxation in a fixed cell, 5 runs (66 atoms, 75 k-points, spin-polarised): from 80 s (3 steps) to 7.8 min (6 steps) on 16 vCPUs (Intel Xeon), summing to 17 min.", "r²SCAN+U single point with band energies, 3 runs (66 atoms, 75 k-points, bands at 17 k-points, spin-polarised): 98 s to 2.4 min each on 16 vCPUs (Intel Xeon), summing to 6.0 min.", "Together these used 6.1 vCPU-hours."]}}